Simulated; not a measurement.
{"formula": "TlIn2GaCl4", "space_group": "P2/m", "property": "effective masses", "method": {"name": "r²SCAN+rVV10 without spin–orbit coupling or phonons, as the bare bands' conductivity masses, averaged over each edge's carriers at 300 K", "program": "The DFT code and BoltzTraP2 26.3.1", "known_error": "In our tests against HSE06 with spin–orbit coupling, r²SCAN's mean masses were 8% off for the electrons of 12 semiconductors and 13% off for the holes of nine, which were mostly too light."}, "notes": ["A carrier's mass is the harmonic mean over directions.", "The distance to the next band is the least at one k-point, among the states within 0.1 eV of the edge.", "Spin–orbit coupling on its heavy atoms can change the masses markedly.", "Coordinates of k are in the reciprocal axes of the conventional cell.", "The remaining notes are on the crystal's structure and ground state.", "Without spin–orbit coupling, the gap in r²SCAN+rVV10 of a halide of Tl or Pb is typically about 10% too narrow."], "values": {"electron_mass_mₑ": 0.34, "electron_masses_by_direction_mₑ": {"along b": 0.29, "normal to the bc plane": 0.36, "along c": 0.38}, "electron_density_of_states_mass_mₑ": 0.36, "effective_density_of_conduction_states_at_300_K_per_cm3": 5.5e+18, "conduction_bottom_at": "zone-boundary point k = (0.5, 0.5, −0.5)", "distance_to_the_next_conduction_band_eV": 0.07, "hole_mass_mₑ": 0.4, "hole_masses_by_direction_mₑ": {"along b": 0.39, "at 8° from the normal to the bc plane": 0.4, "at 8° from c": 0.41}, "hole_density_of_states_mass_mₑ": 0.54, "effective_density_of_valence_states_at_300_K_per_cm3": 1e+19, "valence_top_at": "zone-boundary point k = (0.5, 0.5, −0.5)", "distance_to_the_next_valence_band_eV": 0.21}, "structure": {"cell": {"a": 7.613, "b": 4.399, "c": 7.725, "beta": 109.21}, "sites": [["Tl", "1a", 0, 0, 0], ["In", "1f", 0, 0.5, 0.5], ["In", "1g", 0.5, 0, 0.5], ["Ga", "1e", 0.5, 0.5, 0], ["Cl", "2m", 0.2624, 0, 0.7607], ["Cl", "2n", 0.2582, 0.5, 0.2456]], "relaxed_in": "r²SCAN+rVV10", "starting_structure": "a calculated one from the Alexandria database"}, "ground_state": {"method": "r²SCAN+rVV10", "program": "dft", "energy_above_hull_meV_per_atom": 150, "magnetic_order": "none"}, "run_times": {"this_property": ["r²SCAN+rVV10 single point with band energies, 5 runs (8 atoms, 36 k-points): from 6 s (bands at 72 k-points) to 20 s (bands at 320 k-points) on 16 vCPUs (Intel Xeon), summing to 53 s.", "r²SCAN+rVV10 single point with band energies (8 atoms, 36 k-points, bands at 63 k-points): 17 s on 4 vCPUs (Intel Xeon).", "BoltzTraP2, band interpolation and Boltzmann transport (8 atoms, 4 bands, 574 irreducible k-points): 27 s on 4 vCPUs (AMD EPYC).", "Together these used 17 vCPU-minutes."]}}